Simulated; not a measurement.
{"formula": "Na3Sn2ClF6", "space_group": "R-3c", "property": "the band gap in LAK, TASK, mTASK or HLE17, semilocal stand-ins for a hybrid", "method": {"name": "a meta-GGA made for gaps, starting from the crystal as relaxed in r²SCAN", "program": "VASP 6.6.1", "settings": {"functional": "HLE17"}, "run_in": "HLE17", "in_general": "Each meta-GGA is self-consistent on the ground state's structure and magnetic order, without spin–orbit coupling. Against measured gaps, our mean signed errors for s–p semiconductors and for insulators over 4.5 eV were: TASK +0.1 and −0.5 eV, mTASK +0.4 and +0.5, LAK −0.2 and −2.4, HLE17 −0.3 and −1.7, and r²SCAN −0.6 and −2.5. All were low for oxides with empty d shells, and TASK averaged −0.7 in oxides and fluorides. VASP gives the levels, and our own scripts find the band edges. Any check in GPAW calls Libxc through a wrapper of our own for LAK and HLE17, and makes some of its PAW files afresh.", "caveats": ["HLE17's authors scaled its exchange and correlation empirically, partly to match semiconductors' measured band gaps, and this crystal may have been among those used."]}, "structure": {"cell": {"a": 5.722, "c": 42.993}, "sites": [["Na", "6b", 0, 0, 0], ["Na", "12c", 0, 0, 0.1844], ["Sn", "12c", 0, 0, 0.1081], ["Cl", "6a", 0, 0, 0.25], ["F", "36f", 0.0434, 0.418, 0.3069]], "relaxed_in": "r²SCAN", "starting_structure": "a calculated one from the Materials Cloud three-dimensional crystals database, as copied in the data set Massive Atomic Diversity"}, "values": {"band_gap_in_HLE17_in_eV": 4.17, "excess_of_the_least_direct_gap_over_the_band_gap_in_HLE17_in_eV": 0.2}, "notes_on_the_results": {"notes": ["Band gap in HLE17, by VASP, on the structure that r²SCAN gave: 4.17 eV, indirect, from the zone-boundary point k = (0, 0.5, 1) to a point near k = (0.33, 0.33, 0). The least direct gap is 4.36 eV, at a point near k = (0.26, 0.37, 0.88). Here k is in the reciprocal axes of the conventional cell.", "Band gap in r²SCAN itself, by our DFT code in the ground state: 3.66 eV, indirect, from the zone-boundary point k = (0, 0.5, 1) to a point near k = (0.32, 0.33, 1.12)."]}, "run_times": {"this_calculation": ["VASP, HLE17 ground state and band-edge search (24 atoms, 32 k-points): 19 min on 16 vCPUs (AMD EPYC)."]}}